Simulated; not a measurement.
{"formula": "HfZrO4", "space_group": "P-4m2", "property": "barrier to an ion's migration", "of": {"ion": "O", "charge": -2, "mechanism": "vacancy", "path": "the easiest that leads in all three directions"}, "method": {"name": "r²SCAN in a supercell, on paths from nudged elastic bands in the learned potential PET-MAD", "program": "The DFT code, with UPET 0.3.1 and ASE 3.30 for the paths", "known_error": "For doubly charged ions in crystals without moments we have compared only four barriers with measurements, which plain r²SCAN missed by 0.1 to 0.3 eV, three of them too low."}, "notes": ["The barrier is the least energy, above the lowest form of one isolated vacancy, at which the hops that were found join into one network in three directions. The energy to make the vacancy, its binding to other defects, and zero-point motion are left out.", "The supercell has 48 atoms and repeats every 8.9 Å, with the crystal's lattice held. The vacancy is made by removing O²⁻, against a uniform background charge, so no polaron goes with it.", "The potential's own figures come from structures that the learned potential PET-MAD relaxed and DFT didn't. The potential was trained on r²SCAN, and has no notion of charge.", "An element's sites are numbered in the order in which the structure lists them.", "The search follows a limited number of forms and hops, and can miss a lower path.", "Fixed settings of the search for hops, unless a run says otherwise: BFGS relaxes the defect's forms to 0.015 eV/Å or for 150 steps, whichever comes first. Each hop is first relaxed halfway along, in up to 5 of the roomiest ways past the atoms in between. Only hops that may bear on a barrier, and a few more, get a band, by one of those ways. Another way gets one only if its middle lies below that band's top, so a lower way can be missed. A band starts with 5 to 9 images between its ends, and has springs of 1 eV/Å² and the improved tangent. FIRE moves it to 0.3 eV/Å or for 25 steps, and then, with its top image climbing and looser limits for the others, to 0.04 eV/Å or for 80 steps. A band that passes a resting place is split there. A top image that hasn't settled is then moved on its own, by BFGS. A hop is given up if its ends relax to other places, if over 0.12 eV/Å is left on its top image, or if an atom jumps over 2.2 Å between images. In a larger cell BFGS relaxes each form and saddle to 0.01 eV/Å or for 110 steps, with a saddle kept from moving along its unstable mode, or along its band if none is found. It counts as lost there if its fastest atom's distance to one of its 4 nearest neighbours changes by over 0.3 Å. Any band still running 120 minutes into the search is stopped, and so is any relaxation at 180 minutes.", "Fixed settings of the denser bands in PET-MAD: up to 12 hops that still have no saddle, and may decide the easiest path or the barrier that was asked for, get such bands from two starts, and keep the lower. Those have 7 to 35 images between their ends, whatever number the run has set, and springs of 5 eV/Å². FIRE moves them whole for up to 250 steps, and only then do their top images climb, by BFGS. They are given up 220 minutes into the search, and in this potential the search's other two limits on time are 180 minutes longer than usual.", "Fixed settings of DFT's correction of a hop: it takes up to 10 quasi-Newton steps, which start from the potential's force constants and move no atom over 0.2 Å. They end once the next is predicted to change the energy by under 0.02 eV, or 0.06 after the last that is allowed, and that change is added. A saddle whose first forces reach 0.15 eV/Å (rms) is also tested by a step off it, if any step is left.", "The values leave out spin–orbit coupling.", "The remaining notes are on the crystal's structure and ground state.", "The gap in r²SCAN is typically 20 to 30% too narrow, by our tests."], "structure": {"cell": {"a": 3.589, "c": 5.215}, "sites": [["Hf", "1a", 0, 0, 0], ["Zr", "1c", 0.5, 0.5, 0.5], ["O", "2g", 0, 0.5, 0.1951], ["O", "2g", 0, 0.5, 0.6979]], "relaxed_in": "r²SCAN", "starting_structure": "an ordered model of a disordered alloy, made by putting other elements into a structure from the Materials Project or the Crystallography Open Database and relaxing it with the learned potential PET-OMat"}, "values": {"barrier_in_all_three_directions_eV": 0.8, "hops_calculated_in_DFT": [{"between": "O1 and O2", "length_Å": 2.59, "direction": "along c", "saddle_above_the_lowest_form_eV": 0.7}, {"between": "O1 and O2", "length_Å": 2.62, "direction": "along c", "saddle_above_the_lowest_form_eV": 0.8}], "energy_above_the_lowest_form_eV": {"O1": 0.0, "O2": 0.02}, "neighbours_of_the_moving_ion": {"at_the_limiting_saddle": "2 Zr at 1.99 Å and 8 O at 2.67 to 3.04 Å", "nearest_other_atom_there": "Hf at 3.05 Å", "nearest_Zr_there_had_they_not_moved": "1.82 Å", "nearest_Zr_when_it_is_on_its_lattice_site": "2 at 2.07 Å"}, "by_the_learned_potential_alone": {"barrier_in_all_three_directions_without_size_correction_eV": 0.68, "energies_along_the_limiting_hop_without_size_correction_eV": [0.0, 0.24, 0.55, 0.68, 0.56, 0.26, 0.02], "limiting_hop_bows_by_Å": 0.0}}, "ground_state": {"method": "r²SCAN", "program": "dft", "energy_above_hull_meV_per_atom": 38, "magnetic_order": "none"}, "notes_on_the_results": {"notes": ["As the potential relaxes it in this supercell, without DFT, the vacancy is lowest at O1. It is 0.01 eV higher at O2.", "The path also needs 1 other kind of hop, with a lower saddle, which this calculation left to the potential.", "The barrier isn't corrected for the strain between the defect and its periodic copies, which is often worth 0.1 eV. The potential's correction, from a cell of 288 atoms (14.6 Å), wasn't applied, since its energies shift there against each other by up to 0.13 eV, which for an anion's vacancy may come from a change of its charge in the potential, and not from strain. With the larger cell's energies, the potential's own barrier would go from 0.68 to 0.77 eV. No elastic band was run there, and its forms and saddles were only relaxed again, so one of them may have turned into another. By a sum over point charges, the charge's interaction with its copies makes the barrier too high by about 0.7 eV divided by the static permittivity, which wasn't calculated.", "On the potential's vacancy and saddle, r²SCAN found forces of 0.15 eV/Å (rms). Relaxing them in r²SCAN moved atoms by up to 0.07 Å. That took 1 step for the vacancy and 1 step for the saddle.", "Of 9 candidate hops, the potential has a finished band for 8. With no correction for the cell's size, it has the limiting hop's top at 0.68 eV. The lowest hops that this calculation left to the potential are one from O1 to O2, of 2.60 Å, with its top at 0.45 eV; one from O1 to O1, of 3.59 Å along a, at 1.03 eV; one from O2 to O2, of 3.59 Å along a, at 1.04 eV. Those with no finished band include one from O2 to O2, of 3.59 Å along a, whose roughly relaxed middle lies at 1.13 eV.", "The easiest path, which crosses the crystal in the ab plane, takes 0.40 eV with a size correction, by a calculation that rests partly on structures which only the potential relaxed.", "In the supercell the potential has 0.45 eV for the saddle that limits its own easiest path, and on the same structures, with no atom moved, a second potential, PET-OMat, has 0.41 eV."]}, "run_times": {"this_property": ["The learned potential PET-MAD, relaxations and nudged elastic bands for a vacancy's hops, then single points of the smaller cell in PET-OMat (47 atoms, at least 8 paths, minima and saddles relaxed again with 287 atoms): 14 min on 16 vCPUs (Intel Xeon).", "The learned potential PET-MAD, finite-difference Hessian to precondition DFT's steps, 4 runs (47 atoms): 35 to 41 s each on 4 vCPUs (Intel Xeon), summing to 2.5 min.", "r²SCAN single point, 10 runs (47 atoms, 1 k-point, charged cell): 9 to 13 s each on 4 vCPUs (AMD EPYC), summing to 1.9 min.", "Together these used 3.9 vCPU-hours."]}}